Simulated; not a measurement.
{"formula": "HfNb2Fe9", "space_group": "R-3m", "property": "orbital make-up of the electronic states", "method": {"name": "r²SCAN, with Löwdin's projections of the states", "program": "our DFT code", "known_error": "In our tests on 61 crystals, our DFT code and VASP agreed within 0.05 eV on a centre and 1 point on a share nine times in ten, but another choice of orbitals often changes a share by 10 to 60% of itself, and typically moves a centre by 0.1 eV, or by 0.3 for an early metal's d and 0.7 for a metal's p."}, "notes": ["Our DFT code projects the states on free atoms' orbitals, made orthogonal by Löwdin's method, and our own script averages over energy, so counts and shares are approximate.", "A shell's centre is the mean energy of the middle 80% of its filled states, over all its element's atoms, and its marks are the means around their 10% and 90% points. Its count includes its share of the bonds, so a formally empty shell has one too.", "Energies are from the Fermi level, and states are counted down to −12 eV, or −17 for Hf 5d and Nb 4d. A shell may have gaps between its marks, so its centre is a mean and needn't be a level. Weight in a distant band can pull a mark far out, and the centre too.", "Densities of states are of both spins, and are converged to about 5%, except beside narrow peaks and in dips. Those at the Fermi level are averaged over about 0.1 eV, so beside a steep edge they take in its tail.", "The rest of the states lies in shells that aren't named, such as most elements' outer s, or in no orbital, as between the atoms. Most metals' empty p shells aren't projected on, so their neighbours' counts and shares take in part of that weight.", "These states are calculated without spin–orbit coupling, which would split Hf 5d.", "The remaining notes are on the crystal's structure and ground state.", "r²SCAN puts the magnetic metals Cr, Fe and Co too low in energy beside many of their compounds, so one that has been made can seem unstable, most of all where that element is among its competing phases.", "r²SCAN can give a metal moments that are too large, or that the real one lacks, and can choose the wrong order."], "structure": {"cell": {"a": 4.878, "c": 23.625}, "sites": [["Hf", "3a", 0, 0, 0], ["Nb", "6c", 0, 0, 0.1426], ["Fe", "3b", 0, 0, 0.5], ["Fe", "6c", 0, 0, 0.333], ["Fe", "18h", 0.1657, 0.8343, 0.2486]], "relaxed_in": "r²SCAN", "starting_structure": "a calculated one from the Alexandria database"}, "values": {"filled_shells": {"Hf 5d": {"electrons_per_atom": 3.1, "centre_eV": -2.59, "lower_mark_eV": -4.9, "upper_mark_eV": -0.8}, "Nb 4d": {"electrons_per_atom": 4.3, "centre_eV": -2.63, "lower_mark_eV": -4.8, "upper_mark_eV": -0.6}, "Fe 3d": {"electrons_per_atom": 6.8, "centre_eV": -2.67, "lower_mark_eV": -4.6, "upper_mark_eV": -1.0}}, "states_at_the_fermi_level_per_eV_per_atom": 0.63, "mean_states_per_eV_per_atom_in_ranges_from_the_fermi_level": {"−1.5 to 0 eV": 0.99, "−0.3 to 0 eV": 0.52, "0 to 0.3 eV": 0.95, "0 to 1.5 eV": 0.96}, "shares_at_the_fermi_level_percent": {"Fe 3d": 51, "Nb 4d": 34, "Hf 5d": 4, "the rest": 11}, "states_at_the_fermi_level_per_eV_per_atom_of_its_element": {"Hf 5d": 0.32, "Nb 4d": 1.28, "Fe 3d": 0.43}}, "ground_state": {"method": "r²SCAN", "program": "our DFT code", "energy_above_hull_meV_per_atom": 41, "magnetic_order": "ferrimagnetic"}, "notes_on_the_results": {"notes": ["Within 1.5 eV of the Fermi level the density of states, per eV and atom and averaged over about 0.1 eV, is highest (1.67) at −1.45 eV. Within 1.5 eV of the Fermi level it is lowest (0.50) at −0.40 eV."]}, "run_times": {"this_property": ["Our DFT code, r²SCAN single point with density of states (12 atoms, 9×9×9 k-mesh, 16×16×16 k-mesh for the density of states, spin-polarised): 98 s on 16 vCPUs (AMD EPYC)."]}}